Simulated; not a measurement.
{"formula": "Hg2BeTe3", "space_group": "Cmc2_1", "property": "Seebeck coefficient against doping and temperature", "of": {"carriers": "holes"}, "method": {"name": "Boltzmann equation at a constant relaxation time, on r²SCAN's bands with spin–orbit coupling and without rVV10", "program": "The DFT code and BoltzTraP2 26.3.1", "known_error": "In our tests on 18 doped crystals with gaps under 1 eV in r²SCAN, it missed 76 measured coefficients by 24 μV/K in the median, and nine in ten by under 100."}, "notes": ["BoltzTraP2 interpolated the bands from 120 k-points that symmetry leaves distinct, and misses further points near the edges by about 1 meV.", "The undoped values hang on the gap, and the coefficient above all on the assumption that electrons and holes have the same relaxation time. At 300 and 600 K they hold only for a perfect crystal, since a real one's defects can outnumber so few carriers. At 300 K the coefficient can be tens of μV/K off, since the sums count no state over 18 kT from the Fermi level.", "Each mass is that of one parabolic band with as many holes and the same conductivity or Seebeck coefficient. Those are of the holes alone, and count the undoped crystal's own among them.", "The values without an axis are for grains of all orientations side by side.", "While one sign of carrier conducts, the coefficient depends on how the relaxation time changes with energy, and not on its length. The second set of values has scattering in proportion to the density of states, which in doped crystals missed measurements by more, nearly always falling short, and sometimes had the wrong sign.", "Doping only moves the Fermi level in the static crystal's bands, which is crude at 10²¹ per cm³. Phonon drag and polarons are left out, and whether the crystal can be so doped or so heated isn't calculated.", "The remaining notes are on the crystal's structure and ground state.", "Without spin–orbit coupling, a narrow gap in r²SCAN+rVV10 of a compound of Sb, Te, Hg or Tl can be too wide as well as too narrow.", "With spin–orbit coupling a gap in r²SCAN+rVV10 is usually too narrow, so it needn't be nearer the real one than the gap without."], "caution": "Some of these results are doubtful; see the notes after them.", "values": {"net_doping_per_cm3": [1e+18, 1e+19, 1e+20, 1e+21], "seebeck_coefficient_microvolt_per_K": {"300 K": [350, 181, 87, 23], "600 K": [492, 305, 152, 46], "900 K": [237, 372, 201, 68]}, "seebeck_coefficient_with_scattering_by_density_of_states_microvolt_per_K": {"300 K": [252, 87, 41, 3], "600 K": [352, 196, 79, 6], "900 K": [-293, 218, 118, 13]}, "seebeck_coefficient_by_axis_microvolt_per_K": {"a": {"300 K": [336, 164, 74, 22], "600 K": [468, 282, 136, 42], "900 K": [254, 352, 186, 61]}, "b": {"300 K": [349, 183, 88, 25], "600 K": [494, 308, 154, 49], "900 K": [213, 375, 203, 70]}, "c": {"300 K": [415, 238, 108, 23], "600 K": [543, 353, 173, 48], "900 K": [242, 403, 219, 74]}}, "conductivity_over_relaxation_time_1e18_per_ohm_m_s": {"300 K": [0.081, 0.68, 4.8, 37], "600 K": [0.057, 0.55, 4.7, 36], "900 K": [0.076, 0.49, 4.5, 34]}, "conductivity_over_relaxation_time_by_axis_1e18_per_ohm_m_s": {"a": {"300 K": [0.13, 1.1, 5.9, 38], "600 K": [0.08, 0.75, 5.6, 37], "900 K": [0.092, 0.6, 5.2, 35]}, "b": {"300 K": [0.08, 0.67, 4.9, 40], "600 K": [0.057, 0.55, 4.8, 39], "900 K": [0.08, 0.5, 4.6, 37]}, "c": {"300 K": [0.029, 0.3, 3.6, 34], "600 K": [0.034, 0.34, 3.7, 33], "900 K": [0.058, 0.36, 3.7, 32]}}, "undoped_seebeck_coefficient_microvolt_per_K": {"300 K": -635, "600 K": -354, "900 K": -249}, "undoped_seebeck_coefficient_with_scattering_by_density_of_states_microvolt_per_K": {"300 K": -966, "600 K": -498, "900 K": -332}, "undoped_seebeck_coefficient_by_axis_microvolt_per_K": {"a": {"300 K": -420, "600 K": -292, "900 K": -233}, "b": {"300 K": -643, "600 K": -369, "900 K": -278}, "c": {"300 K": -908, "600 K": -415, "900 K": -232}}, "undoped_conductivity_over_relaxation_time_1e18_per_ohm_m_s": {"300 K": 7.8e-06, "600 K": 0.007, "900 K": 0.086}, "undoped_conductivity_over_relaxation_time_by_axis_1e18_per_ohm_m_s": {"a": {"300 K": 8.9e-06, "600 K": 0.0076, "900 K": 0.095}, "b": {"300 K": 7.9e-06, "600 K": 0.0072, "900 K": 0.094}, "c": {"300 K": 6.7e-06, "600 K": 0.0061, "900 K": 0.069}}, "undoped_carriers_of_each_sign_per_cm3": {"300 K": 18000000000000.0, "600 K": 2.1e+16, "900 K": 3.5e+17}, "fermi_level_below_the_valence_band_top_eV": {"300 K": [-0.04, 0.03, 0.15, 0.49], "600 K": [-0.16, -0.03, 0.13, 0.47], "900 K": [-0.29, -0.12, 0.09, 0.46]}, "conductivity_mass_in_electron_masses": {"300 K": [0.35, 0.41, 0.59, 0.75], "600 K": [0.5, 0.52, 0.6, 0.78], "900 K": [0.57, 0.58, 0.63, 0.82]}, "seebeck_mass_in_electron_masses": {"300 K": [0.33, 0.38, 0.66, 0.78], "600 K": [0.51, 0.53, 0.67, 0.78], "900 K": [0.62, 0.63, 0.69, 0.78]}, "highest_power_factor_over_relaxation_time_1e10_W_per_m_K2_s": {"300 K": 3.7, "600 K": 12, "900 K": 21}, "doping_at_that_power_factor_per_cm3": {"300 K": 1e+20, "600 K": 2e+20, "900 K": 3e+20}, "seebeck_coefficient_at_that_power_factor_microvolt_per_K": {"300 K": 78, "600 K": 114, "900 K": 131}, "with_a_coefficient_of_at_least_100_microvolt_per_K": {"highest_power_factor_over_relaxation_time_1e10_W_per_m_K2_s": {"300 K": 3.4}, "doping_at_that_power_factor_per_cm3": {"300 K": 7e+19}, "seebeck_coefficient_at_that_power_factor_microvolt_per_K": {"300 K": 100}}, "gap_of_these_bands_eV": 0.59}, "structure": {"cell": {"a": 13.102, "b": 7.596, "c": 7.195}, "sites": [["Hg", "8b", 0.1584, 0.1696, 0], ["Be", "4a", 0, 0.3459, 0.494], ["Te", "4a", 0, 0.3686, 0.8377], ["Te", "8b", 0.1506, 0.1866, 0.391]], "relaxed_in": "r²SCAN+rVV10", "starting_structure": "a calculated one from the Open Quantum Materials Database"}, "ground_state": {"method": "r²SCAN+rVV10", "program": "dft", "energy_above_hull_meV_per_atom": 13, "magnetic_order": "none"}, "notes_on_the_results": {"notes": ["The undoped crystal's own electrons and holes change the coefficient by 10 μV/K or more up to 10¹⁸ per cm³ at 900 K, and the second set's often at heavier doping and lower temperature too. Those values hang on the gap, and on giving electrons and holes the same relaxation time. r²SCAN usually makes a gap too narrow. HSE06 gives these bands a gap of 0.93 eV.", "The bands have a gap of 0.59 eV, against a gap of 0.83 eV without spin–orbit coupling.", "Within 0.3 eV of their top, the valence bands have maxima at Γ (one valley) and at Γ (one valley, 0.12 eV lower).", "The highest power factor is sought among the dopings of 10¹⁷ to 10²¹ per cm³ that give the coefficient the carriers' own sign, and leave the Fermi level within 0.5 eV of the gap. At 300 K its coefficient is under 100 μV/K in size, so the carriers' own conduction of heat would leave a poor thermoelectric."]}, "run_times": {"this_property": ["r²SCAN single point, 2 runs (12 atoms): 13 s (36 k-points) and 36 s (120 k-points) on 4 vCPUs (AMD EPYC).", "r²SCAN single point with band energies (12 atoms, 72 k-points, bands at 76 k-points): 22 s on 16 vCPUs (Intel Xeon).", "r²SCAN single point with band energies (12 atoms, 72 k-points, bands at 4 k-points): 22 s on 4 vCPUs (AMD EPYC).", "r²SCAN+SOC single point with band energies, 4 runs (12 atoms, 60 k-points): from 27 s (bands at 25 k-points) to 60 s (bands at 62 k-points) on 16 vCPUs (AMD EPYC), summing to 2.8 min.", "BoltzTraP2, band interpolation and Boltzmann transport (12 atoms, 14 bands, 120 irreducible k-points): 8 s on 4 vCPUs (Intel Xeon).", "BoltzTraP2, band interpolation and search for valleys (12 atoms, 14 bands, 120 irreducible k-points): 7 s on 4 vCPUs (Intel Xeon).", "Together these used 57 vCPU-minutes."]}}